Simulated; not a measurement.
{"formula": "Pd8Bi4Se", "space_group": "Pmm2", "property": "Bader charges", "method": {"name": "r²SCAN, with Bader's analysis of the density", "program": "our DFT code", "known_error": "In our tests on over 100 crystals, our DFT code's and VASP's mean charges of an element differed by 0.01 e in the median, and by about 0.3 e at most, in perchlorates, where our DFT code's match a calculation with all the electrons."}, "notes": ["Sites are numbered by element in the order of the structure's list, and are given only where an element's atoms differ by 0.05 e or more.", "A Bader charge is not an oxidation state: in a salt it's usually smaller, and in an alloy it also counts how the atoms share the space.", "Our own script averages the atoms' charges, and gives any maximum of the density on a bond between two like atoms of a non-metal or metalloid to those atoms.", "Electrons between the atoms, as in an electride, count as an atom's unless the density has a maximum there.", "The values leave out spin–orbit coupling."], "values": {"mean_charges_e": {"Pd": -0.23, "Bi": 0.53, "Se": -0.33}, "charges_of_unlike_sites_e": {"Pd1": -0.32, "Pd2": -0.26, "Pd3": -0.32, "Pd4": -0.06, "Pd5": -0.27, "Pd6": -0.07, "Pd7": -0.27, "Pd8": -0.25, "Bi1": 0.48, "Bi2": 0.56, "Bi3": 0.53, "Bi4": 0.57}, "mean_basin_volumes_Å3": {"Pd": 17.9, "Bi": 21.8, "Se": 21.6}}, "structure": {"cell": {"a": 3.957, "b": 4.23, "c": 15.066}, "sites": [["Pd", "1a", 0, 0, 0], ["Pd", "1a", 0, 0, 0.2901], ["Pd", "1b", 0, 0.5, 0.1274], ["Pd", "1b", 0, 0.5, 0.7294], ["Pd", "1c", 0.5, 0, 0.4356], ["Pd", "1c", 0.5, 0, 0.7308], ["Pd", "1d", 0.5, 0.5, 0.2794], ["Pd", "1d", 0.5, 0.5, 0.5754], ["Bi", "1a", 0, 0, 0.5985], ["Bi", "1b", 0, 0.5, 0.4121], ["Bi", "1c", 0.5, 0, 0.1559], ["Bi", "1d", 0.5, 0.5, 0.9712], ["Se", "1a", 0, 0, 0.8331]], "relaxed_in": "r²SCAN", "starting_structure": "a calculated one from the Alexandria database"}, "ground_state": {"method": "r²SCAN", "program": "our DFT code", "energy_above_hull_meV_per_atom": 95, "magnetic_order": "none"}, "run_times": {"this_property": ["Our DFT code, r²SCAN single point with Bader charges (13 atoms, 336 k-points): 30 s on 16 vCPUs (Intel Xeon)."]}}